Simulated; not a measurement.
{"formula": "Ce8Sb2S15", "space_group": "I4_1cd", "property": "a calculation that gave no result", "of": "relaxed structure and ground state", "method": {"name": "r²SCAN-L", "program": "VASP 6.6.1", "in_general": "The crystal is relaxed with density functional theory in VASP, a plane-wave PAW code, using r²SCAN-L, a meta-GGA functional that takes the density's Laplacian in place of the orbitals' kinetic energy, with spin. DFT starts from a learned potential's guess (PET-MAD or PET-OMat) where that lies near the starting structure, and from the starting structure too where the guess goes far. A few collinear magnetic orders are tried wherever a moment survives, and the relaxation keeps the starting symmetry unless such an order lowers it. All this is at 0 K, for perfectly ordered crystals, without zero-point energy, spin–orbit coupling, a Hubbard U or long-range dispersion forces. VASP gives the energies, forces and stresses, and our own optimiser moves the atoms and the cell, with the stress corrected for the finite cutoff. With moments it converges badly in VASP at these settings. In our tests on 16 small magnets a tenth of its runs failed, and only four crystals had a result after four or more hours on 16 CPUs. Four elements that it doesn't take here converged in it to energies that seem too low by over 0.1 eV per atom, and a compound could do the same."}, "notes": ["Its times may leave out other runs that it had begun."], "structure": {"relaxed_in": null, "starting_structure": "a measured one from the Crystallography Open Database", "before_relaxation": {"space_group": "I4_1cd", "cell": {"a": 15.787, "c": 19.799}, "sites": [["Ce", "16b", 0.0189, 0.1498, 0], ["Ce", "16b", 0.0196, 0.3455, 0.8804], ["Ce", "16b", 0.1383, 0.2067, 0.248], ["Ce", "16b", 0.1424, 0.3506, 0.0671], ["Sb", "16b", 0.1028, 0.2844, 0.6651], ["S", "8a", 0, 0, 0.0689], ["S", "16b", 0.0235, 0.1714, 0.3612], ["S", "16b", 0.0267, 0.3267, 0.5164], ["S", "16b", 0.0367, 0.3487, 0.1914], ["S", "16b", 0.038, 0.1475, 0.6945], ["S", "16b", 0.1569, 0.1666, 0.1011], ["S", "16b", 0.1589, 0.2464, 0.9411], ["S", "16b", 0.1606, 0.3267, 0.7778]]}}, "notes_on_the_results": {"notes": ["It was stopped before it finished."]}, "run_times": {"this_calculation": ["The learned potential PET-MAD, first guess at the structure, which DFT may not use (100 atoms): 19 s on 4 vCPUs (AMD EPYC).", "VASP, r²SCAN-L single point, unfinished (100 atoms, 4 k-points, spin-polarised, light settings): 6.0 h on 16 vCPUs (AMD EPYC).", "Together these used 96 vCPU-hours."]}}